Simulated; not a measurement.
{"formula": "C4H8CdF4MoN2O4", "space_group": "P3_221", "property": "electric field gradients and quadrupole couplings", "method": {"name": "r²SCAN+rVV10", "program": "dft", "known_error": "In our tests on 74 crystals, 83 quadrupole couplings of various elements lay typically 10% from the measured ones, and within 25% four times in five, though small ones can be far off."}, "notes": ["The gradients are for atoms at rest. Vzz is the tensor's principal value of largest size. A coupling is the size of eQVzz/h, for the isotope's tabulated quadrupole moment Q (Stone, IAEA, INDC(NDS)-0833, 2021). A site's number counts its element's sites in the structure's order.", "Our tests had no ²H, and no ¹⁴N in a molecule. Where water or a CH₃, NH₃ or NH₄ group turns, a measured coupling is an average, and can be far smaller.", "The remaining notes are on the crystal's structure and ground state.", "The gap in r²SCAN+rVV10 is typically 20 to 30% too narrow, by our tests."], "caution": "Some of these results are doubtful; see the notes after them.", "structure": {"cell": {"a": 7.394, "c": 15.803}, "sites": [["N", "3a", 0.05, 0, "2/3"], ["N", "3a", 0.4235, 0, "2/3"], ["H", "6c", 0.0155, 0.3735, 0.5792], ["H", "6c", -0.026, 0.8125, 0.5595], ["H", "6c", 0.1953, 0.5042, 0.2292], ["H", "6c", 0.19, 0.5751, 0.0689], ["Cd", "3a", 0.7376, 0, "2/3"], ["Mo", "3b", 0.497, 0, "1/6"], ["C", "6c", 0.1048, 0.1954, 0.2745], ["C", "6c", 0.1075, 0.3843, 0.2755], ["O", "6c", 0.1362, 0.428, 0.0811], ["O", "6c", 0.1789, 0.7297, 0.8775], ["F", "6c", 0.1714, 0.3625, 0.878], ["F", "6c", 0.1553, 0.5244, 0.7319]], "relaxed_in": "r²SCAN+rVV10", "starting_structure": "a measured one from the Crystallography Open Database"}, "values": {"sites": {"N1": {"Vzz_1e21_V_per_m2": -7.72, "asymmetry": 0.48, "Vzz_axis": "at right angles to c", "isotope": "14N", "quadrupole_coupling_size_MHz": 3.82, "highest_NQR_line_MHz": 3.32}, "N2": {"Vzz_1e21_V_per_m2": -7.95, "asymmetry": 0.46, "Vzz_axis": "at right angles to c", "isotope": "14N", "quadrupole_coupling_size_MHz": 3.93, "highest_NQR_line_MHz": 3.4}, "H1": {"Vzz_1e21_V_per_m2": 3.54, "asymmetry": 0.13, "isotope": "2H", "quadrupole_coupling_size_MHz": 0.245, "highest_NQR_line_MHz": 0.191}, "H2": {"Vzz_1e21_V_per_m2": 2.64, "asymmetry": 0.07, "isotope": "2H", "quadrupole_coupling_size_MHz": 0.182, "highest_NQR_line_MHz": 0.14}, "H3": {"Vzz_1e21_V_per_m2": 2.76, "asymmetry": 0.07, "isotope": "2H", "quadrupole_coupling_size_MHz": 0.191, "highest_NQR_line_MHz": 0.146}, "H4": {"Vzz_1e21_V_per_m2": 3.78, "asymmetry": 0.11, "isotope": "2H", "quadrupole_coupling_size_MHz": 0.261, "highest_NQR_line_MHz": 0.203}, "Cd": {"Vzz_1e21_V_per_m2": 7.93, "asymmetry": 0.62}, "Mo": {"Vzz_1e21_V_per_m2": -9.65, "asymmetry": 0.98, "isotope": "95Mo", "quadrupole_coupling_size_MHz": 5.13, "highest_NQR_line_MHz": 1.36}, "C1": {"Vzz_1e21_V_per_m2": 3.34, "asymmetry": 0.88}, "C2": {"Vzz_1e21_V_per_m2": 3.48, "asymmetry": 0.8}, "O1": {"Vzz_1e21_V_per_m2": -13.9, "asymmetry": 0.73, "isotope": "17O", "quadrupole_coupling_size_MHz": 8.58, "highest_NQR_line_MHz": 2.37}, "O2": {"Vzz_1e21_V_per_m2": 5.49, "asymmetry": 0.26, "isotope": "17O", "quadrupole_coupling_size_MHz": 3.4, "highest_NQR_line_MHz": 1.01}, "F1": {"Vzz_1e21_V_per_m2": 7.76, "asymmetry": 0.31}, "F2": {"Vzz_1e21_V_per_m2": 8.97, "asymmetry": 0.14}}}, "ground_state": {"method": "r²SCAN+rVV10", "program": "dft", "energy_above_hull_meV_per_atom": 148, "magnetic_order": "none"}, "notes_on_the_results": {"notes": ["By Löwdin's projections, N1's p orbital along the axis of Vzz holds 1.60 electrons, and the two across it 1.17 each on average; N2's p orbital along the axis of Vzz holds 1.60 electrons, and the two across it 1.16 each on average. These counts move charge from anions to cations, so they compare only between sites with like neighbours, and to about 0.03 electron. In our tests such counts followed large changes of a gradient, but not always those of about 10%.", "Where the asymmetry is near 1, Vzz's sign and axis say little."]}, "run_times": {"this_property": ["r²SCAN+rVV10 single point with electric field gradients (72 atoms, 75 k-points): 27 s on 16 vCPUs (AMD EPYC).", "r²SCAN+rVV10 single point (72 atoms, 75 k-points): 43 s on 16 vCPUs (AMD EPYC).", "Together these used 19 vCPU-minutes."]}}